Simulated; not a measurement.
{"formula": "MgSe", "space_group": "F-43m", "property": "relaxed structure and formation energy", "method": {"name": "r²SCAN+rVV10", "program": "dft", "known_error": "On compounds with a large volume per atom in our tests, it missed measured formation enthalpies by 0.06 eV per atom and volumes by 1.7% on average. Its competing phases and elements may have used one too. Put on one zero, their energies agreed within 0.13 meV per atom in nine of ten, but about one magnetic run in fifty ended in another state."}, "notes": ["A learned potential took the relaxation's first steps, and DFT finished it. No distortion of lower symmetry was looked for, except any that an order of spins or orbitals brings, so the crystal may be unstable against one.", "The hull is built from a list of measured and predicted phases of these elements, in the same method. Most of those were relaxed by a learned potential and then loosely by DFT, which in a few left the potential's cell as it was.", "The formation energy is relative to hcp Mg and trigonal Se.", "The relaxed crystal is itself among the listed phases, one from the Materials Project.", "The gap in r²SCAN+rVV10 is typically 20 to 30% too narrow, by our tests."], "values": {"formation_energy_eV_per_atom": -1.449, "energy_above_hull_meV_per_atom": 24, "cohesive_energy_eV_per_atom": 3.71, "band_gap_eV": 3.31, "gap_is_direct": true, "least_direct_gap_eV": 3.31, "density_g_per_cm3": 3.29, "volume_Å3_per_atom": 26.04, "magnetic_order": "none", "dimensions_of_bonding": 3, "is_polar": false, "nearest_neighbours_Å": {"Mg–Se": 2.57}, "neighbours": {"Mg": "4 Se at 2.57 Å [MgSe₄ tetrahedron]", "Se": "4 Mg at 2.57 Å"}, "lowest_mixture_of_other_formulas": [{"formula": "MgSe2", "space_group": "Pa-3", "share_of_atoms": 0.75, "formation_energy_eV_per_atom": -1.004, "structure_is_from": "the Materials Project"}, {"formula": "Mg", "share_of_atoms": 0.25}], "energy_above_that_mixture_meV_per_atom": -696}, "measured": ["Measured: band gap 4.05 eV (zinc blende, 300 K).", "Measured: band gap 4.0 eV (zincblende).", "Measured on MgSe (phase not stated): cohesive energy 662 kJ/mol (heats of formation).", "Measured on MgSe (phase not stated): cohesive energy 662 kJ/mol, or 3.43 eV per atom (heats of formation).", "Measured on MgSe (phase not stated): density 4.21 g/cm³.", "Measured on MgSe (cubic): density 4.2 g/cm³.", "Measured on MgSe (phase not stated): formation enthalpy -272.9 kJ/mol.", "Measured on MgSe (NaCl type (B1), Fm-3m): formation enthalpy -272 kJ/mol (298 K).", "Measured on MgSe (NaCl type (B1), Fm-3m): formation enthalpy -272 kJ/mol, or -1.41 eV/atom (298 K)."], "structure": {"cell": {"a": 5.928}, "sites": [["Mg", "4a", 0, 0, 0], ["Se", "4c", 0.25, 0.25, 0.25]], "relaxed_in": "r²SCAN+rVV10", "before_relaxation": {"source": "a calculated one from the Open Quantum Materials Database", "space_group": "F-43m", "cell": {"a": 5.975}, "sites": [["Mg", "4a", 0, 0, 0], ["Se", "4c", 0.25, 0.25, 0.25]]}}, "notes_on_the_results": {"notes": ["Through its 4 Se, Mg shares corners with 12 Mg (Mg–Se–Mg 109°).", "The crystal lies 24 meV per atom above another structure of this formula, a measured one (COD 9008673) in space group Fm-3m. That structure has a formation energy of −1.473 eV per atom and 20.2 Å³ per atom, and is listed with 2 atoms in its primitive cell. On its own mesh of k-points, that structure's gap is 2.5 eV in r²SCAN+rVV10.", "No moments survive from a start with parallel spins.", "The band gap is direct, at Γ."]}, "run_times": {"relaxation_and_ground_state": ["r²SCAN+rVV10 single point, 2 runs (2 atoms): 4 s (6×6×6 k-mesh, spin-polarised) and 6 s (9×9×9 k-mesh) on 4 vCPUs (Intel Xeon).", "r²SCAN+rVV10 relaxation (2 atoms, 6×6×6 k-mesh, 4 steps): 7 s on 4 vCPUs (Intel Xeon).", "r²SCAN+rVV10 single point with band energies, 2 runs (2 atoms, 6×6×6 k-mesh): 3 s (bands at 2 k-points) and 4 s (bands at 45 k-points) on 4 vCPUs (AMD EPYC).", "Together these used 96 vCPU-seconds."]}}